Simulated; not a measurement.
{"formula": "La3YSc3Se8", "space_group": "R-3m", "property": "plasma frequency and Fermi velocity", "method": {"name": "r²SCAN+rVV10", "program": "The DFT code and BoltzTraP2 26.3.1", "known_error": "In our tests on 28 metals, its plasma frequencies missed the measured ones by 13% in the median and were mostly too high, most of all in the magnets Fe and FeSn, at 1.7 and 2.6 times the measured."}, "notes": ["BoltzTraP2 interpolated the bands from 9224 irreducible k-points. The sums over the Fermi surface are at 300 K, without spin–orbit coupling. The plasma frequency is Drude's, unscreened. All electrons are taken to have one mean free path λ, which isn't calculated. Correlations that make electrons heavier are left out."], "structure": {"cell": {"a": 8.011, "c": 20.403}, "sites": [["La", "9d", 0.5, 0, 0.5], ["Y", "3a", 0, 0, 0], ["Sc", "9e", 0.5, 0, 0], ["Se", "6c", 0, 0, 0.2611], ["Se", "18h", 0.1585, 0.8415, 0.5905]], "relaxed_in": "r²SCAN+rVV10", "starting_structure": "a calculated one from the Alexandria database"}, "values": {"plasma_frequency_eV": 3.39, "rms_fermi_velocity_1e5_m_per_s": 5.02, "resistivity_times_mean_free_path_1e-16_ohm_m2": 23.2, "lowest_plasma_frequency_eV": 3.04, "highest_plasma_frequency_eV": 3.55, "resistivity_times_mean_free_path_along_best_axis_1e-16_ohm_m2": 21.2, "resistivity_times_mean_free_path_along_worst_axis_1e-16_ohm_m2": 28.4}, "ground_state": {"method": "r²SCAN+rVV10", "program": "dft", "energy_above_hull_meV_per_atom": 31, "magnetic_order": "none"}, "notes_on_the_results": {"notes": ["The plasma frequency is 3.55 eV in the ab plane and 3.04 along c, with a root mean square of 3.39. On their own k-mesh, these sums have 0.44 states per eV and atom at the Fermi level.", "The resistivity times λ is 21.2 × 10⁻¹⁶ Ω m² in the ab plane and 28.4 along c, with a harmonic mean of 23.2."]}, "run_times": {"this_property": ["r²SCAN+rVV10 single point with band energies, 21 runs (15 atoms, 5×5×5 k-mesh): from 9 s (bands at 32 k-points) to 4.8 min (bands at 1,318 k-points) on 16 vCPUs, summing to 24 min.", "BoltzTraP2, band interpolation and Boltzmann transport, 5 runs (15 atoms, 7 bands): from 4 s (65 irreducible k-points) to 14 s (1,156 irreducible k-points) on 4 vCPUs (AMD EPYC), summing to 33 s.", "BoltzTraP2, band interpolation and Boltzmann transport, 2 runs (15 atoms, 7 bands): 41 s (3,281 irreducible k-points) and 6.3 min (9,224 irreducible k-points) on 32 vCPUs (AMD EPYC).", "Together these used 10 vCPU-hours."]}}